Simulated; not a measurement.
{"formula": "Mg2InBi", "space_group": "P4/mmm", "property": "orbital make-up of the electronic states", "method": {"name": "r²SCAN+rVV10, with Löwdin's projections of the states", "program": "our DFT code", "known_error": "In our tests on 61 crystals, our DFT code and VASP agreed within 0.05 eV on a centre and 1 point on a share nine times in ten, but another choice of orbitals often changes a share by 10 to 60% of itself, and typically moves a centre by 0.1 eV, or by 0.3 for an early metal's d and 0.7 for a metal's p."}, "notes": ["Our DFT code projects the states on free atoms' orbitals, made orthogonal by Löwdin's method, and our own script averages over energy, so counts and shares are approximate.", "A shell's centre is the mean energy of the middle 80% of its filled states, over all its element's atoms, and its marks are the means around their 10% and 90% points. Its count includes its share of the bonds, so a formally empty shell has one too.", "Energies are from the Fermi level, and states are counted down to −17 eV. A shell may have gaps between its marks, so its centre is a mean and needn't be a level. Weight in a distant band can pull a mark far out, and the centre too.", "Densities of states are of both spins, and are converged to about 5%, except beside narrow peaks and in dips. Those at the Fermi level are averaged over about 0.1 eV, so beside a steep edge they take in its tail.", "The rest of the states lies in shells that aren't named, such as most elements' outer s, or in no orbital, as between the atoms. Most metals' empty p shells aren't projected on, so their neighbours' counts and shares take in part of that weight.", "These states are calculated without spin–orbit coupling, which would split Bi 6p and In 5p."], "structure": {"cell": {"a": 4.832, "c": 4.215}, "sites": [["Mg", "2e", 0, 0.5, 0.5], ["In", "1a", 0, 0, 0], ["Bi", "1c", 0.5, 0.5, 0]], "relaxed_in": "r²SCAN+rVV10", "starting_structure": "a calculated one from the Alexandria database"}, "values": {"filled_shells": {"In 5s": {"electrons_per_atom": 1.7, "centre_eV": -5.19, "lower_mark_eV": -7.5, "upper_mark_eV": -1.2}, "In 5p": {"electrons_per_atom": 2.6, "centre_eV": -3.02, "lower_mark_eV": null, "upper_mark_eV": -0.6}, "Bi 6s": {"electrons_per_atom": 1.9, "centre_eV": -11.19, "lower_mark_eV": -12.1, "upper_mark_eV": -5.1}, "Bi 6p": {"electrons_per_atom": 4.0, "centre_eV": -3.23, "lower_mark_eV": -6.1, "upper_mark_eV": -1.0}}, "states_at_the_fermi_level_per_eV_per_atom": 0.32, "mean_states_per_eV_per_atom_in_ranges_from_the_fermi_level": {"−1.5 to 0 eV": 0.36, "−0.3 to 0 eV": 0.3, "0 to 0.3 eV": 0.34, "0 to 1.5 eV": 0.46}, "shares_at_the_fermi_level_percent": {"In 5p": 34, "Bi 6p": 19, "In 5s": 5, "Bi 6s": 3, "the rest": 38}, "states_at_the_fermi_level_per_eV_per_atom_of_its_element": {"In 5s": 0.07, "In 5p": 0.44, "Bi 6s": 0.04, "Bi 6p": 0.24}}, "ground_state": {"method": "r²SCAN+rVV10", "program": "our DFT code", "energy_above_hull_meV_per_atom": 119, "magnetic_order": "none"}, "notes_on_the_results": {"notes": ["Part of In 5p lies far down, among the s bands, which pull its lower mark down to −8.1 eV, so that isn't given as a value.", "Within 1.5 eV of the Fermi level the density of states, per eV and atom and averaged over about 0.1 eV, is highest (0.58) at +1.25 eV. Within 1.5 eV of the Fermi level it is lowest (0.29) at −0.10 eV."]}, "run_times": {"this_property": ["Our DFT code, r²SCAN+rVV10 single point with density of states (4 atoms, 576 k-points, 3,136-point k-mesh for the density of states): 57 s on 4 vCPUs (Intel Xeon)."]}}